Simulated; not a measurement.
{"formula": "Na3PdCr2Se6", "space_group": "C2/m", "property": "orbital make-up of the electronic states", "method": {"name": "r²SCAN, with Löwdin's projections of the states", "program": "our DFT code", "known_error": "In our tests on 61 crystals, our DFT code and VASP agreed within 0.05 eV on a centre and 1 point on a share nine times in ten, but another choice of orbitals often changes a share by 10 to 60% of itself, and typically moves a centre by 0.1 eV, or by 0.3 for an early metal's d and 0.7 for a metal's p."}, "notes": ["Our DFT code projects the states on free atoms' orbitals, made orthogonal by Löwdin's method, and our own script averages over energy, so counts and shares are approximate.", "A shell's centre is the mean energy of the middle 80% of its filled states, over all its element's atoms, and its marks are the means around their 10% and 90% points. Its count includes its share of the bonds, so a formally empty shell has one too.", "Energies are from the valence-band top, and states are counted down to −12 eV, or −17 for Cr 3d and Se 4p. A shell may have gaps between its marks, so its centre is a mean and needn't be a level. Weight in a distant band can pull a mark far out, and the centre too.", "The shares of the highest filled and the lowest empty state are means over any states that are degenerate with them. Those within 0.3 eV can differ, since a flatter band nearby can outweigh that state.", "The rest of the states lies in shells that aren't named, such as most elements' outer s, or in no orbital, as between the atoms. Most metals' empty p shells aren't projected on, so their neighbours' counts and shares take in part of that weight.", "These states are calculated without spin–orbit coupling, which would split Se 4p.", "The remaining notes are on the crystal's structure and ground state.", "r²SCAN can choose the wrong magnetic order, or give one to a crystal that really has none."], "caution": "The crystal's structure or ground state is in some doubt; see the notes after the results.", "values": {"filled_shells": {"Pd 4d": {"electrons_per_atom": 8.8, "centre_eV": -3.57, "lower_mark_eV": -5.1, "upper_mark_eV": -1.8}, "Cr 3d": {"electrons_per_atom": 4.7, "centre_eV": -2.58, "lower_mark_eV": -4.9, "upper_mark_eV": -1.4}, "Se 4p": {"electrons_per_atom": 4.8, "centre_eV": -3.14, "lower_mark_eV": -5.1, "upper_mark_eV": -1.2}}, "shares_within_0.3_eV_of_the_valence_band_top_percent": {"Se 4p": 63, "Pd 4d": 25, "Cr 3d": 6, "the rest": 6}, "shares_within_0.3_eV_of_the_conduction_band_bottom_percent": {"Se 4p": 52, "Pd 4d": 27, "Cr 3d": 11, "the rest": 11}, "shares_of_the_highest_filled_state_percent": {"Se 4p": 66, "Pd 4d": 23, "Cr 3d": 6, "the rest": 5}, "shares_of_the_lowest_empty_state_percent": {"Se 4p": 30, "Cr 3d": 25, "Pd 4d": 25, "the rest": 19}, "other_spins_edge_below_the_valence_band_top_eV": 0.52, "other_spins_edge_above_the_conduction_band_bottom_eV": 0.01, "top_and_bottom_have_opposite_spins": true}, "structure": {"cell": {"a": 6.524, "b": 11.415, "c": 7.08, "beta": 107.61}, "sites": [["Na", "2a", 0, 0, 0], ["Na", "4g", 0, 0.3371, 0], ["Pd", "2d", 0, 0.5, 0.5], ["Cr", "4h", 0, 0.1676, 0.5], ["Se", "4i", 0.2331, 0, 0.6973], ["Se", "8j", 0.2391, 0.3299, 0.7046]], "relaxed_in": "r²SCAN", "starting_structure": "a calculated one from the Alexandria database"}, "ground_state": {"method": "r²SCAN", "program": "our DFT code", "energy_above_hull_meV_per_atom": 44, "magnetic_order": "ferrimagnetic"}, "notes_on_the_results": {"notes": ["The remaining notes are on the crystal's structure and ground state.", "A distortion to a lower symmetry strains the crystal by up to 1.1% and shifts atoms by up to 0.07 Å, which is averaged out in the structure that is given.", "Calculated moments can open a gap as narrow as this crystal's in one that is really a metal, as r²SCAN's do in TaSe₂, though a real gap may also be wider."]}, "run_times": {"this_property": ["Our DFT code, r²SCAN single point with density of states (24 atoms, 75 k-points, 405-point k-mesh for the density of states, spin-polarised): 7.0 min on 16 vCPUs (Intel Xeon)."]}}